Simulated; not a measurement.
{"material": "P4₂/mnm CoGa₃(100) on I4₁/amd YSi₂(001)", "family": "joints between two conductors", "design": {"substrate": "YSi2", "film": "CoGa3", "fit": 1}, "method": "One abrupt interface between two stoichiometric slabs in vacuum, at 0 K, with the film strained to the substrate. Indices are on the axes of each space group's standard setting. Each crystal was relaxed beforehand in r²SCAN+rVV10 in VASP. The learned potential PET-MAD ranked its faces and endings, and with D3 chose the arrangement, and but for magnetic metals and some other magnets set the film's thinning and inner displacements and each slab's far face, which DFT holds as they are. r²SCAN+rVV10 in our DFT code (PAW, 480 eV, dipole correction) relaxed up to 6 Å on each side of the interface, and the same atoms of each slab alone, for up to three pairs of endings. The values are those of the pair with the highest work of separation less the cost of its two cuts, which is the potential's less what the bare slabs gain in DFT.", "check_against_measurements": {"summary": "The works were compared with published values for 30 pairs. The 6 pairs of solid elements, whose values rest on estimated surface energies, were 0.27 J/m² off (root mean square), but the 24 of a metal on a carbide, nitride or boride, mostly measured as liquid drops and then raised by 28% (the median by which the solid metals' calculated surface energies exceed their liquids' measured surface tensions), were 1.3 J/m² too high on average, and their differences hardly beat predicting none (1.15 against 1.26 J/m²). The work functions of 41 faces, nearly all of elements, were 0.31 eV off, and 0.11 eV too low on average. Works between other compounds, and the distance, are unchecked. About a fifth of the library was added after this comparison: most of its magnets, ordered alloys and semimetals, every crystal of over 24 atoms, and those with Pr, Nd or a noble gas.", "properties": {"work of separation": {"bar": "missed, with an error in a change of 1.18 J/m², against a bar of 0.45 and 1.44 for predicting no change", "least_change_taken_as_resolved": "1.45 J/m²"}, "contact potential": {"bar": "missed, with an error in a change of 0.41 eV, against a bar of 0.30 and 0.82 for predicting no change", "least_change_taken_as_resolved": "0.45 eV"}}}, "warnings": ["Nothing tests how far the two crystals would react in time, or whether this interface could be grown. Other faces, endings or oxygen contents can give very different values."], "caution": "Some of these results are doubtful; see the notes after them.", "substrate": {"formula": "YSi2", "space_group": "I4_1/amd", "lattice_lengths_A": [3.953, 3.953, 14.593], "face": "(001)", "cells_in_the_ending": 1, "outer_planes_before_relaxing": "Si, Y at 1.2 Å, Si at 2.4 Å", "on_the_relaxed_bare_face": "each element's outermost atom lies at a depth of 0.0 Å for Si and 1.1 Å for Y", "bare_work_function_eV": 4.53}, "film": {"formula": "CoGa3", "space_group": "P4_2/mnm", "lattice_lengths_A": [6.161, 6.161, 6.355], "face": "(100)", "cells_in_the_ending": 1, "outer_planes_before_relaxing": "CoGa₂, CoGa₂ at 1.2 Å, Ga₂ at 2.1 Å", "on_the_relaxed_bare_face": "each element's outermost atom lies at a depth of 0.0 Å for Ga and 0.1 Å for Co", "note": "The lattice lengths are the unstrained crystal's, and the bare levels the strained film's.", "bare_work_function_eV": 4.22}, "fit": "2 cells of CoGa₃(100) on 5 of YSi₂(001), with [011] along [2-10], in 78.1 Å² and 124 atoms; the film is strained by +1.4% and −1.7% in the plane and +0.4% along its normal", "values": {"work_of_separation_J_per_m2": 2.54, "shortest_distance_across_A": 2.22, "contact_potential_eV": -0.31}, "standard_errors": {}, "definitions": {"work_of_separation_J_per_m2": "The energy to part the interface into two relaxed slabs, with the film still strained.", "shortest_distance_across_A": "The shortest distance between an atom of the substrate and one of the film.", "contact_potential_eV": "The film's work function less the substrate's, on the bare faces that join."}, "search": ["the learned potential PET-MAD, with D3's dispersion, relaxed 96 placings of 3 pairs of endings, and has a work of separation of 2.53 J/m² for this one", "YSi₂ ends, before relaxing and in one cell of its face, in Si, Y at 1.2 Å, Si at 2.4 Å", "CoGa₃ ends, before relaxing and in one cell of its face, in CoGa₂, CoGa₂ at 1.2 Å, Ga₂ at 2.1 Å"], "other_endings": ["in the same DFT with CoGa₃ ending in Ga, CoGa₂ at 0.9 Å, CoGa₂ at 2.1 Å (the cut goes through a plane of Ga₂, and leaves it partly filled, with Ga), which ranks 0.29 J/m² behind: contact potential −0.07 eV and work of separation 2.29 J/m², with a bare work function of 4.46 eV for CoGa₃ and Co–Si nearest across (its joined cell's furthest atom, of Ga, moved 1.37 Å; less sure, for a rearranged joined cell and a rearranged bare slab)", "in the same DFT with CoGa₃ ending in Ga₂, CoGa₂ at 0.9 Å, CoGa₂ at 2.1 Å, which ranks 0.62 J/m² behind: contact potential −0.03 eV and work of separation 1.86 J/m², with a bare work function of 4.50 eV for CoGa₃ and Co–Si nearest across (its joined cell's furthest atom, of Ga, moved 0.82 Å; less sure, for a rearranged bare slab)"], "bonding": "shortest distance across 2.22 Å (Co–Si, the film's atom first); contacts within 1.17 times their covalent radii and 0.7 Å of both atoms' shortest: Co–Si 6.4 per nm² at 2.22–2.32 Å, Ga–Si 12.8 per nm² at 2.38–2.63 Å, Ga–Y 3.8 per nm² at 2.95–3.17 Å, Co–Y 1.3 per nm² at 3.58 Å", "structure": {"cell_A": [[3.953, 7.905, 0.0], [-7.905, 3.953, 0.0], [0.0, 0.0, 40.32]], "symbols": "Si Y Si Si Y Si Si Y Si Si Y Si Si Y Si Si Y Si Si Y Si Si Y Si Si Y Si Si Y Si Si Y Si Si Y Si Si Y Si Si Y Si Si Y Si Si Y Si Si Y Si Si Y Si Si Y Si Si Y Si Ga Ga Ga Ga Co Co Ga Ga Ga Ga Ga Ga Co Co Ga Ga Ga Ga Ga Ga Co Co Ga Ga Ga Ga Ga Ga Co Co Ga Ga Ga Ga Ga Ga Co Co Ga Ga Ga Ga Ga Ga Co Co Ga Ga Ga Ga Ga Ga Co Co Ga Ga Ga Ga Ga Ga Co Co Ga Ga", "substrate_atoms": 60, "positions_from_the_learned_potential_A": [[-1.97, 3.95, 7.21], [-3.95, 5.93, 8.31], [-1.97, 3.95, 9.5], [-1.97, 5.93, 10.75], [-3.95, 3.95, 11.94], [-1.98, 5.93, 13.06], [-3.95, 5.93, 14.31], [-1.97, 3.95, 15.46], [-3.96, 5.87, 16.63], [-4.0, 3.95, 17.96], [-1.96, 5.97, 18.95], [0.09, 7.69, 20.23], [-1.97, 7.9, 7.21], [-3.95, 9.88, 8.31], [-1.97, 7.9, 9.5], [-1.97, 9.88, 10.75], [-3.95, 7.9, 11.94], [-1.98, 9.88, 13.06], [-3.95, 9.88, 14.31], [-1.97, 7.9, 15.45], [-3.92, 9.9, 16.65], [-3.95, 7.88, 17.78], [-1.99, 9.95, 19.25], [-3.66, 4.07, 20.31], [-5.93, 3.95, 7.21], [0.0, 1.97, 8.31], [-5.93, 3.95, 9.5], [-5.93, 5.93, 10.75], [-3.95, 11.86, 11.94], [-5.93, 5.93, 13.06], [0.0, 1.98, 14.31], [-5.95, 3.96, 15.45], [0.01, 2.01, 16.63], [-0.01, 0.02, 17.86], [-5.94, 5.89, 18.99], [-4.04, 7.95, 20.08], [-5.93, 7.9, 7.21], [0.0, 5.93, 8.31], [-5.93, 7.9, 9.5], [1.98, 5.93, 10.75], [-0.0, 3.95, 11.94], [1.98, 5.93, 13.06], [0.0, 5.93, 14.31], [-5.93, 7.91, 15.44], [0.02, 5.9, 16.65], [0.02, 3.95, 17.96], [2.0, 5.92, 18.99], [-0.02, 0.08, 20.21], [1.98, 7.9, 7.21], [0.0, 9.88, 8.31], [1.98, 7.9, 9.5], [-1.97, 1.97, 10.75], [-0.0, 7.9, 11.94], [-1.98, 1.98, 13.06], [-3.95, 1.98, 14.31], [1.97, 7.91, 15.47], [-4.0, 2.01, 16.66], [-0.02, 7.92, 17.87], [-2.0, 1.99, 18.9], [-0.15, 4.16, 20.42], [-3.09, 3.64, 32.94], [-2.15, 10.83, 33.11], [-5.21, 5.45, 31.98], [-0.46, 0.44, 31.97], [-2.43, 1.71, 31.78], [-6.42, 3.81, 30.69], [-3.24, 9.41, 30.83], [-4.42, 2.43, 30.82], [0.81, 1.9, 29.79], [-4.13, 6.81, 29.71], [-4.97, 4.24, 28.83], [-3.89, 11.18, 28.84], [-1.85, 9.85, 28.8], [-3.82, 5.88, 27.62], [-2.96, 8.17, 27.59], [0.08, 9.24, 27.61], [-3.13, 3.85, 26.66], [-2.15, 10.76, 26.66], [-5.26, 5.41, 25.73], [-0.44, 0.42, 25.7], [-2.46, 1.82, 25.71], [-6.41, 3.78, 24.52], [-3.32, 9.38, 24.54], [-4.32, 2.56, 24.46], [0.77, 1.86, 23.68], [-4.1, 6.73, 23.59], [-5.47, 4.25, 22.17], [-4.03, 10.71, 22.42], [-1.82, 9.82, 22.76], [-3.92, 6.01, 21.39], [-2.11, 7.85, 21.45], [-3.74, 1.9, 21.55], [-5.06, 9.57, 32.94], [-0.17, 4.9, 33.11], [0.72, 7.42, 31.98], [-2.44, 6.37, 31.97], [-4.4, 7.64, 31.78], [-0.49, 5.79, 30.69], [-1.26, 3.48, 30.83], [1.51, 4.41, 30.82], [-1.17, 7.83, 29.79], [1.8, 8.79, 29.71], [0.96, 6.21, 28.83], [-1.91, 5.25, 28.84], [0.13, 3.92, 28.8], [2.11, 7.86, 27.62], [-0.98, 2.24, 27.59], [-5.85, 7.27, 27.61], [2.79, 5.82, 26.66], [-0.17, 4.83, 26.66], [0.68, 7.39, 25.76], [-2.4, 6.34, 25.72], [-4.43, 7.71, 25.72], [-0.46, 5.75, 24.54], [-1.38, 3.51, 24.52], [1.59, 4.43, 24.53], [-1.13, 7.84, 23.78], [1.77, 8.73, 23.6], [0.97, 6.18, 22.53], [-1.89, 5.27, 22.42], [0.09, 3.93, 22.74], [1.98, 7.98, 21.41], [-0.79, 2.1, 21.56], [-5.83, 7.49, 21.63]], "relaxed_positions_A": [[-1.97, 3.95, 7.21], [-3.95, 5.93, 8.31], [-1.97, 3.95, 9.5], [-1.97, 5.93, 10.75], [-3.95, 3.95, 11.94], [-1.98, 5.93, 13.06], [-3.95, 5.93, 14.31], [-1.97, 3.95, 15.48], [-3.95, 5.88, 16.69], [-3.97, 3.95, 17.99], [-1.96, 5.97, 18.94], [0.12, 7.67, 20.22], [-1.97, 7.9, 7.21], [-3.95, 9.88, 8.31], [-1.97, 7.9, 9.5], [-1.97, 9.88, 10.75], [-3.95, 7.9, 11.94], [-1.98, 9.88, 13.06], [-3.95, 9.88, 14.31], [-1.97, 7.9, 15.47], [-3.92, 9.92, 16.69], [-3.93, 7.91, 17.81], [-1.97, 9.93, 19.16], [-3.66, 4.08, 20.37], [-5.93, 3.95, 7.21], [0.0, 1.97, 8.31], [-5.93, 3.95, 9.5], [-5.93, 5.93, 10.75], [-3.95, 11.86, 11.94], [-5.93, 5.93, 13.06], [0.0, 1.98, 14.31], [-5.94, 3.96, 15.5], [0.01, 2.05, 16.67], [0.02, 0.04, 17.91], [-5.9, 5.91, 18.98], [-4.05, 7.95, 20.15], [-5.93, 7.9, 7.21], [0.0, 5.93, 8.31], [-5.93, 7.9, 9.5], [1.98, 5.93, 10.75], [0.0, 3.95, 11.94], [1.98, 5.93, 13.06], [0.0, 5.93, 14.31], [-5.91, 7.9, 15.47], [0.03, 5.84, 16.68], [0.02, 3.94, 18.05], [2.03, 5.94, 18.95], [0.05, 0.17, 20.3], [1.98, 7.9, 7.21], [0.0, 9.88, 8.31], [1.98, 7.9, 9.5], [-1.97, 1.97, 10.75], [0.0, 7.9, 11.94], [-1.98, 1.98, 13.06], [-3.95, 1.98, 14.31], [1.98, 7.91, 15.48], [-4.0, 2.02, 16.69], [-0.01, 7.9, 17.84], [-2.01, 1.99, 18.9], [-0.14, 4.16, 20.48], [-3.06, 3.69, 33.0], [-2.12, 10.87, 33.17], [-5.18, 5.49, 32.04], [-0.44, 0.48, 32.03], [-2.4, 1.76, 31.84], [-6.39, 3.85, 30.75], [-3.21, 9.46, 30.89], [-4.39, 2.48, 30.88], [0.84, 1.94, 29.85], [-4.1, 6.86, 29.77], [-4.94, 4.28, 28.89], [-3.86, 11.22, 28.9], [-1.82, 9.89, 28.86], [-3.79, 5.93, 27.68], [-2.93, 8.21, 27.65], [0.1, 9.29, 27.67], [-3.11, 3.89, 26.72], [-2.12, 10.81, 26.72], [-5.23, 5.47, 25.79], [-0.4, 0.45, 25.74], [-2.45, 1.85, 25.74], [-6.33, 3.82, 24.59], [-3.43, 9.54, 24.47], [-4.31, 2.55, 24.47], [0.74, 1.85, 23.7], [-4.08, 6.69, 23.65], [-5.54, 4.25, 22.21], [-4.14, 10.11, 21.85], [-1.87, 9.83, 22.73], [-3.9, 6.02, 21.43], [-2.05, 7.81, 21.43], [-3.76, 1.88, 21.54], [-5.03, 9.62, 33.0], [-0.14, 4.94, 33.17], [0.75, 7.47, 32.04], [-2.41, 6.41, 32.03], [-4.38, 7.68, 31.84], [-0.46, 5.83, 30.75], [-1.23, 3.53, 30.89], [1.54, 4.45, 30.88], [-1.14, 7.87, 29.85], [1.83, 8.83, 29.77], [0.99, 6.26, 28.89], [-1.88, 5.29, 28.9], [0.15, 3.96, 28.86], [2.14, 7.9, 27.68], [-0.96, 2.28, 27.65], [-5.82, 7.31, 27.67], [2.82, 5.87, 26.72], [-0.14, 4.88, 26.72], [0.68, 7.44, 25.81], [-2.37, 6.39, 25.77], [-4.39, 7.78, 25.74], [-0.44, 5.79, 24.58], [-1.37, 3.54, 24.57], [1.58, 4.41, 24.59], [-1.17, 7.88, 23.84], [1.87, 8.65, 23.64], [0.99, 6.2, 22.58], [-1.88, 5.3, 22.48], [0.09, 3.96, 22.78], [1.99, 7.97, 21.41], [-0.93, 2.15, 21.65], [-5.84, 7.42, 21.7]], "largest_force_eV_per_A": 0.048}, "notes_on_the_results": {"warnings": ["The joined cell has rearranged, moving an atom of Ga in CoGa₃ by 1.5 Å, and another search could end elsewhere."]}, "run_times": ["structure search with the learned potential PET-MAD and D3 (124 atoms): 585 s on 16 vCPUs (AMD EPYC).", "r²SCAN+rVV10 relaxation of a slab in our DFT code, 7 runs (60 to 124 atoms): 26 to 209 s each on 16 vCPUs (AMD EPYC, Intel Xeon).", "r²SCAN+rVV10 single point of a slab in our DFT code, 7 runs (60 to 124 atoms): 62 to 277 s each on 16 vCPUs (AMD EPYC)."]}